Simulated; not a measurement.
{"formula": "V4MoMn5", "space_group": "P4/mmm", "property": "relaxed structure and formation energy", "method": {"name": "r²SCAN", "program": "dft", "known_error": "On magnetic metals in our tests, it missed measured formation enthalpies by 0.08 eV per atom and volumes by 2% on average. Its competing phases and elements may have used any of our builds. Put on one zero, their energies agreed within 0.13 meV per atom in nine of ten, but about one magnetic run in fifty ended in another state."}, "notes": ["A learned potential took the relaxation's first steps, and DFT finished it. No distortion of lower symmetry was looked for, except any that an order of spins or orbitals brings, so the crystal may be unstable against one.", "The hull is built from a list of measured and predicted phases of these elements, in the same method. Most of those were relaxed by a learned potential and then loosely by DFT, which in a few left the potential's cell as it was.", "In our tests the cohesive energies of 22 transition metals missed by 0.4 eV per atom on average, and a compound carries its elements' errors in proportion.", "The states at the Fermi level are averaged over about 0.1 eV.", "A label such as V1 counts that element's sites, in the structure's order.", "The formation energy is relative to bcc V, bcc Mo and antiferromagnetic δ-Mn (lower in r²SCAN than its usual form).", "Our list of phases has no other structure of this formula, so none was compared.", "r²SCAN can give a metal moments that are too large, or that the real one lacks, and can choose the wrong order.", "r²SCAN's large moments on V made several metals' volumes over 5% too large in our tests."], "values": {"formation_energy_eV_per_atom": -0.131, "energy_above_hull_meV_per_atom": 52, "cohesive_energy_eV_per_atom": 4.18, "band_gap_eV": 0.0, "states_at_fermi_level_per_eV_per_atom": 0.71, "unenhanced_sommerfeld_coefficient_mJ_per_K2_per_mol_of_atoms": 1.67, "density_g_per_cm3": 7.14, "volume_Å3_per_atom": 13.37, "magnetic_order": "ferrimagnetic", "kind_of_order_is_decided_in_this_method": true, "net_moment_μB_per_formula_unit": 2.56, "dimensions_of_bonding": 3, "is_polar": false, "nearest_neighbours_Å": {"V–Mn": 2.56, "Mo–Mn": 2.65}, "neighbours": {"V1": "8 Mn (4 at 2.56 and 4 at 2.59 Å), 5 V (4 at 2.97 and 1 at 3.00 Å) and 1 Mo at 3.09 Å", "V2": "8 Mn (4 at 2.57 and 4 at 2.58 Å) and 6 V (4 at 2.97, 1 at 2.99 and 1 at 3.00 Å)", "Mo": "8 Mn at 2.65 Å, 4 Mo at 2.97 Å and 2 V at 3.09 Å", "Mn1": "8 V at 2.58 Å and 6 Mn (4 at 2.97 and 2 at 2.98 Å)", "Mn2": "4 V at 2.56 Å, 4 Mo at 2.65 Å and 5 Mn (4 at 2.97 and 1 at 2.98 Å)", "Mn3": "8 V (4 at 2.57 and 4 at 2.59 Å) and 6 Mn (4 at 2.97 and 2 at 2.98 Å)"}, "lowest_mixture_of_other_formulas": [{"formula": "VMn", "space_group": "Pm-3m", "share_of_atoms": 0.52, "formation_energy_eV_per_atom": -0.224, "structure_is_from": "the Materials Project"}, {"formula": "VMn2", "space_group": "I4/mmm", "share_of_atoms": 0.36, "formation_energy_eV_per_atom": -0.161, "structure_is_by_analogy": true}, {"formula": "VMo5", "space_group": "Cmmm", "share_of_atoms": 0.12, "formation_energy_eV_per_atom": -0.078, "structure_is_from": "Alexandria"}], "energy_above_that_mixture_meV_per_atom": 52}, "structure": {"cell": {"a": 2.97, "c": 15.155}, "sites": [["V", "2g", 0, 0, 0.2036], ["V", "2g", 0, 0, 0.4012], ["Mo", "1a", 0, 0, 0], ["Mn", "1d", 0.5, 0.5, 0.5], ["Mn", "2h", 0.5, 0.5, 0.1065], ["Mn", "2h", 0.5, 0.5, 0.3031]], "relaxed_in": "r²SCAN", "before_relaxation": {"source": "a calculated one from the Alexandria database", "space_group": "P4/mmm", "cell": {"a": 2.889, "c": 14.577}, "sites": [["V", "2g", 0, 0, 0.2054], ["V", "2g", 0, 0, 0.4019], ["Mo", "1a", 0, 0, 0], ["Mn", "1d", 0.5, 0.5, 0.5], ["Mn", "2h", 0.5, 0.5, 0.1088], ["Mn", "2h", 0.5, 0.5, 0.3032]]}}, "run_times": {"relaxation_and_ground_state": ["The learned potential PET-OMat, first guess at the structure, which DFT may not use (10 atoms): 14 s on 4 vCPUs (AMD EPYC).", "r²SCAN single point, 2 runs (10 atoms, spin-polarised): 26 s (72 k-points) and 57 s (324 k-points, light settings) on 4 vCPUs (AMD EPYC).", "r²SCAN single point (20 atoms, 200 k-points, spin-polarised, light settings): 5.8 min on 16 vCPUs (AMD EPYC).", "r²SCAN relaxation, 4 runs (10 atoms, 324 k-points): from 9 s (7 steps) to 38 s (spin-polarised, 8 steps) on 16 vCPUs (AMD EPYC), summing to 1.7 min.", "r²SCAN single point, 84 runs (10 atoms): from 16 s (507 k-points, light settings) to 70 s (507 k-points, spin-polarised, light settings) on 4 vCPUs (AMD EPYC), summing to 56 min.", "r²SCAN single point, 7 runs (20 atoms, spin-polarised, light settings): from 14 s to 24 s (both of those: 196 k-points) on 16 vCPUs (AMD EPYC), summing to 2.2 min.", "r²SCAN single point with band energies (10 atoms, 676 k-points, bands at 169 k-points, spin-polarised): 20 s on 16 vCPUs (AMD EPYC).", "Together these used 6.5 vCPU-hours."]}}